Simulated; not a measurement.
{"formula": "BaAu2AlSe4", "space_group": "I222", "property": "Bader charges", "method": {"name": "r²SCAN+rVV10, with Bader's analysis of the density", "program": "our DFT code", "known_error": "In our tests on over 100 crystals, our DFT code's and VASP's mean charges of an element differed by 0.01 e in the median, and by about 0.3 e at most, in perchlorates, where our DFT code's match a calculation with all the electrons."}, "notes": ["A Bader charge is not an oxidation state: in a salt it's usually smaller, and in an alloy it also counts how the atoms share the space.", "Our own script averages the atoms' charges, and gives any maximum of the density on a bond between two like atoms of a non-metal or metalloid to those atoms.", "Electrons between the atoms, as in an electride, count as an atom's unless the density has a maximum there.", "The values leave out spin–orbit coupling."], "structure": {"cell": {"a": 6.915, "b": 7.206, "c": 8.251}, "sites": [["Ba", "2a", 0, 0, 0], ["Au", "4j", 0, 0.5, 0.1698], ["Al", "2c", 0, 0, 0.5], ["Se", "8k", 0.2003, 0.1949, 0.6643]], "relaxed_in": "r²SCAN+rVV10", "starting_structure": "a calculated one from the Alexandria database"}, "values": {"mean_charges_e": {"Ba": 1.49, "Au": 0.06, "Al": 2.22, "Se": -0.96}, "mean_basin_volumes_Å3": {"Ba": 26.3, "Au": 24.1, "Al": 6.1, "Se": 31.3}}, "ground_state": {"method": "r²SCAN+rVV10", "program": "our DFT code", "energy_above_hull_meV_per_atom": 57, "magnetic_order": "none"}, "run_times": {"this_property": ["Our DFT code, r²SCAN+rVV10 single point with Bader charges (8 atoms, 432 k-points): 49 s on 4 vCPUs (AMD EPYC)."]}}